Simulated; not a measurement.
{"formula": "SrMn2As2", "space_group": "P-3m1", "property": "relaxed structure and ground state", "method": {"name": "BEEF-vdW", "program": "VASP 6.6.1", "in_general": "The crystal is relaxed with density functional theory in VASP, a plane-wave PAW code, using BEEF-vdW, a nonlocal van der Waals functional that was trained on molecules, solids and surfaces, with spin. DFT starts from a learned potential's guess (PET-MAD or PET-OMat) where that lies near the starting structure, and from the starting structure too where the guess goes far. A few collinear magnetic orders are tried wherever a moment survives, and the relaxation keeps the starting symmetry unless such an order lowers it. All this is at 0 K, for perfectly ordered crystals, without zero-point energy, spin–orbit coupling or a Hubbard U. VASP gives the energies, forces and stresses, and our own optimiser moves the atoms and the cell, with the stress corrected for the finite cutoff."}, "caution": "Some of these results are doubtful; see the notes after them.", "values": {"volume_Å3_per_atom": 23.49, "density_g_per_cm3": 4.91, "formation_energy_eV_per_atom": -0.664, "band_gap_eV": 0.17, "least_direct_gap_eV": 0.9, "magnetic_order": "antiferromagnetic", "net_spin_moment_μB_per_formula_unit": 0.0, "largest_atomic_spin_moment_μB": 3.83}, "structure": {"cell": {"a": 4.308, "c": 7.308}, "sites": [["Sr", "1a", 0, 0, 0], ["Mn", "2d", "1/3", "2/3", 0.387], ["As", "2d", "1/3", "2/3", 0.7279]], "relaxed_in": "BEEF-vdW", "starting_structure": "a calculated one from the Materials Project", "before_relaxation": {"space_group": "P-3m1", "cell": {"a": 4.076, "c": 7.351}, "sites": [["Sr", "1a", 0, 0, 0], ["Mn", "2d", "1/3", "2/3", 0.3877], ["As", "2d", "1/3", "2/3", 0.718]]}}, "notes_on_the_results": {"notes": ["Relaxed SrMn₂As₂: space group P-3m1, 5 atoms in the primitive cell, 23.49 Å³ per atom, 4.91 g/cm³", "Neighbours: Sr has 6 As at 3.18 Å [SrAs₆ octahedron, angles 85 to 95°]. Mn has 4 As (1 at 2.49 and 3 at 2.63 Å) and 3 Mn at 2.99 Å [MnAs₄ tetrahedron]. As has 4 Mn (1 at 2.49 and 3 at 2.63 Å) and 3 Sr at 3.18 Å. The shortest Sr–Mn distance is 3.77 Å.", "Formation energy: −0.664 eV per atom, from fcc Sr (space group Fm-3m), α-Mn (space group I-43m, taken as ferrimagnetic, unlike the real metal) and grey As (space group R-3m).", "Magnetism: antiferromagnetic, with no net moment. Spins are opposed in all of the Mn–Mn pairs at 2.99 Å and in none at 4.31 Å. The spins form alternating (001) layers, 1.6 to 5.7 Å apart. The moments within atomic spheres, whose radii are about 0.4 of each atom's shortest bond and so grow with it, are Mn ±3.83 μB.", "This is the lowest state found from ten collinear starts. On the structure relaxed from parallel spins, rougher runs with fewer k-points give the states these energies in meV per Mn, by the share of Mn–Mn pairs that are opposed: this order (all at 3.13 Å, all at 5.36 Å and all at 6.10 Å), −319; 2/3 at 3.13 Å, 1/3 at 5.36 Å and 1/3 at 6.10 Å, −314; 2/3 at 3.13 Å, 1/3 at 5.36 Å and 2/3 at 6.10 Å, −312; all at 3.13 Å, all at 5.36 Å and none at 6.10 Å, −310; parallel, 0. With each relaxed and with the full k-points, this state lies 372 meV per Mn below parallel spins. The list leaves out further states, from −306 up.", "By our own fit to the orders' energies, the couplings compete. So a non-collinear order, which this search leaves out, may be lower.", "Band gap (BEEF-vdW): 0.17 eV, indirect, from Γ to M. The least direct gap is 0.90 eV, at a point near k = (0.09, 0, 0.02). Here k is in the reciprocal axes of the conventional cell."], "on_the_method": {"caveats": ["By our own fit to the orders' energies, the couplings compete. So a non-collinear order, which this search leaves out, may be lower."]}}, "run_times": {"this_calculation": ["The learned potential PET-OMat, first guess at the structure, which DFT may not use (5 atoms): 8 s on 4 vCPUs (Intel Xeon).", "VASP, BEEF-vdW single point, 12 runs (spin-polarised): from 33 s (5 atoms, 75 k-points, light settings) to 6.1 min (10 atoms, 144 k-points, light settings) on 16 vCPUs, summing to 31 min.", "VASP, BEEF-vdW single point, 2 runs (20 atoms, 72 k-points, spin-polarised, light settings): 12 to 16 min each on 32 vCPUs (AMD EPYC).", "The learned potential PET-OMat, finite-difference Hessian to precondition DFT's relaxation, 2 runs (5 atoms): 10 to 12 s each on 4 vCPUs (AMD EPYC).", "VASP, BEEF-vdW relaxation, 2 runs (5 atoms, spin-polarised): 5.3 min (108 k-points, 6 steps) and 27 min (196 k-points, 12 steps) on 16 vCPUs (AMD EPYC).", "VASP, BEEF-vdW single point with band energies (5 atoms, 196 k-points, bands at 181 k-points, spin-polarised): 3.4 min on 16 vCPUs (AMD EPYC).", "Together these used 33 vCPU-hours."]}}